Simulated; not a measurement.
{"formula": "Na3Pa2NbN6", "space_group": "C2/m", "property": "spin–orbit splittings at the band edges", "method": {"name": "r²SCAN with spin–orbit coupling", "program": "dft", "known_error": "In our tests on 11 semiconductors with no atom heavier than tellurium, r²SCAN's split-off energies were typically 5% under the measured ones (in Carrier and Wei, arXiv:cond-mat/0403409), while its gaps are usually too narrow, and its spin splittings have had only one test against measurement (Sakano et al., arXiv:1205.3005)."}, "notes": ["The bands, and so the gap, were made self-consistent with spin–orbit coupling, with no atom moved.", "The crystal has an inversion, which with time reversal keeps every level twofold, so no band's spins are split.", "Coordinates of k are in the reciprocal axes of the conventional cell.", "The remaining notes are on the crystal's structure and ground state.", "Few compounds of Pa have been made, so a missing competing phase is likelier than usual.", "The gap in r²SCAN is typically 20 to 30% too narrow, by our tests.", "With spin–orbit coupling a gap in r²SCAN is usually too narrow, so it needn't be nearer the real one than the gap without."], "values": {"r²SCAN_gap_without_the_coupling_eV": 1.6, "r²SCAN_gap_with_the_coupling_eV": 1.35, "valence_top_at": "zone-boundary point k = (0, 1, 0.5)", "conduction_bottom_at": "Γ", "valence_spin_splitting_meV": 0, "valence_spin_splitting_coefficient_α_eV_Å": 0, "conduction_spin_splitting_meV": 0, "conduction_spin_splitting_coefficient_α_eV_Å": 0}, "structure": {"cell": {"a": 5.915, "b": 10.262, "c": 5.969, "beta": 108.95}, "sites": [["Na", "2a", 0, 0, 0], ["Na", "4g", 0, 0.3435, 0], ["Pa", "4h", 0, 0.1669, 0.5], ["Nb", "2d", 0, 0.5, 0.5], ["N", "4i", 0.2444, 0, 0.6877], ["N", "8j", 0.22, 0.3419, 0.6886]], "relaxed_in": "r²SCAN", "starting_structure": "a calculated one from the Alexandria database"}, "ground_state": {"method": "r²SCAN", "program": "dft", "energy_above_hull_meV_per_atom": 29, "magnetic_order": "none"}, "notes_on_the_results": {"notes": ["Without the coupling, neither edge is a threefold level that lies clear of the other bands, so no split-off energy is given."]}, "run_times": {"this_property": ["r²SCAN+SOC single point with band energies (12 atoms, 4×4×4 k-mesh, with a search for the band edges over many further k-points): 24 s on 16 vCPUs (Intel Xeon)."]}}